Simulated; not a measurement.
{"material": "amorphous Si₄₄Ge₂₂S₃₄", "nominal_atomic_percent": {"Ge": 22.0, "S": 34.0, "Si": 44.0}, "how_its_cells_were_made": "A learned potential (a NEP) cooled 6 melts of about 100 atoms (starting temperature 1200 K) at 0.7 K/ps, under 0.3 GPa, and another, PET-MAD, annealed them. VASP, in r²SCAN+rVV10 without spin, then relaxed each glass's atoms and volume at 0 K. The melts were cooled under a load, which was chosen to bring six trial glasses near their measured densities. So fast a quench leaves more disorder than a real glass has, and the composition may really crystallise or unmix.", "cell": "Number 6 of 6. One cell's values scatter about the glass's.", "atoms_in_the_cell": {"Ge": 22, "S": 34, "Si": 44}, "structure": {"method": "A learned potential's quench, last relaxed in r²SCAN+rVV10 by our DFT code.", "cubic_cell_side_angstrom": 13.255, "positions_angstrom": {"Ge": [[12.1, 11.27, 4.01], [4.4, 3.4, 5.95], [7.24, 3.77, 11.04], [0.34, 5.53, 12.68], [9.88, 0.84, 10.83], [12.58, 8.74, 1.25], [9.38, 3.1, 7.29], [7.07, 13.2, 8.12], [13.14, 11.59, 9.34], [0.04, 9.21, 10.0], [8.24, 12.15, 3.99], [5.21, 4.31, 1.12], [10.46, 1.15, 1.36], [8.01, 1.65, 1.56], [0.94, 2.73, 1.77], [9.13, 4.27, 12.59], [0.86, 10.32, 2.66], [11.78, 6.52, 0.59], [8.1, 2.02, 9.33], [3.84, 1.32, 12.09], [11.34, 13.19, 9.05], [9.1, 2.82, 4.64]], "S": [[2.28, 8.96, 9.9], [3.08, 10.35, 13.12], [1.45, 8.0, 4.95], [1.55, 12.44, 10.56], [11.56, 2.61, 6.7], [8.24, 11.23, 8.6], [5.63, 10.49, 2.04], [3.96, 11.27, 6.75], [9.47, 12.12, 11.9], [10.36, 7.73, 10.49], [13.22, 12.1, 0.9], [6.6, 11.1, 5.16], [5.53, 5.12, 7.96], [8.44, 7.72, 0.16], [11.52, 7.18, 3.9], [3.54, 7.97, 2.43], [7.32, 6.03, 10.64], [8.75, 0.52, 6.59], [12.19, 7.27, 7.24], [0.6, 11.21, 7.21], [8.03, 6.48, 4.06], [2.87, 12.88, 2.08], [6.74, 0.73, 13.14], [0.18, 9.37, 12.33], [4.4, 0.97, 9.78], [10.75, 10.13, 0.77], [1.56, 2.56, 11.56], [9.28, 9.09, 5.61], [4.88, 7.68, 5.49], [5.37, 7.8, 12.84], [2.38, 6.14, 7.73], [9.99, 4.81, 8.79], [6.32, 10.81, 11.8], [5.13, 8.19, 8.86]], "Si": [[7.43, 1.19, 3.82], [7.65, 12.05, 12.98], [0.85, 0.37, 2.22], [4.99, 3.55, 12.08], [5.43, 6.28, 9.78], [4.43, 6.83, 7.35], [2.03, 2.8, 6.32], [2.47, 0.43, 9.07], [2.24, 8.72, 12.01], [3.25, 6.96, 4.27], [12.21, 7.18, 9.42], [0.0, 3.22, 12.93], [3.41, 1.12, 3.56], [9.97, 6.6, 12.35], [12.68, 3.72, 3.39], [10.94, 2.65, 12.2], [4.2, 6.56, 0.95], [8.98, 4.77, 3.15], [10.08, 11.07, 5.29], [5.29, 1.3, 4.87], [11.23, 5.42, 2.64], [3.28, 3.25, 2.43], [1.72, 0.81, 5.24], [7.71, 10.99, 1.85], [5.14, 9.87, 0.06], [12.89, 0.27, 4.25], [11.23, 12.07, 1.91], [9.53, 7.98, 3.82], [3.71, 5.21, 10.97], [0.77, 6.49, 6.32], [1.42, 2.4, 8.49], [11.21, 1.9, 3.68], [1.86, 4.13, 9.96], [7.72, 4.02, 1.32], [2.53, 6.44, 12.61], [9.8, 12.13, 7.45], [5.56, 12.6, 6.22], [2.27, 12.54, 7.01], [11.38, 3.72, 10.03], [13.11, 5.28, 10.38], [0.84, 4.43, 5.15], [3.03, 4.64, 4.27], [12.36, 2.08, 8.59], [9.08, 9.07, 1.72]]}}, "density": {"method": "The volume that VASP's r²SCAN+rVV10 gave after the learned potential's quench.", "known_error": "It was about 4% under the measured density in 32 chalcogenide glasses and films.", "g_per_cm3": 2.8}, "thermal_conductivity": {"method": "Calculated by the harmonic theory of Allen and Feldman, in r²SCAN+rVV10 without spin, by our plane-wave PAW DFT code. That relaxed the cell's atoms again at its volume, to 0.003 eV/Å, and found its force constants by perturbation theory, at 300 eV and Γ. They were interpolated to 4×4×4 wavevectors. The long-ranged forces of the Born charges are left out in this cell, where the filled and empty levels at that k-point, which may be a defect's, lie within 0.5 eV, and the levels there are smeared by 0.05 eV. A mode's diffusivity sums its couplings to the others by the heat flux, and we gave that sum's delta function a Gaussian's standard deviation of 0.76 meV, which is four spacings of the lower half of the modes. The modes have Bose–Einstein statistics, and the structure is frozen at every temperature. Anharmonicity, the long free paths of sound waves, any electrons' heat and a film's interfaces are left out.", "known_error": "It usually reads low, and it failed its check on changes. For about 35 chalcogenide glasses and films at room temperature, it gave a median of about 0.75 of the measured value, and 0.6 to 1.15 for eight in ten. Most bulk selenides read about 0.7, as did Ge₂Sb₂Te₅, the best-measured film, while one laboratory's films and two Te-rich glasses mostly read high. It followed the changes among bulk Ge–Ga–Se glasses, but among like tellurides it did worse than assuming none. Other temperatures are unchecked, and many such glasses soften or crystallise below 600 K.", "at_300_k_w_per_m_k": 0.315, "along_x_y_and_z_at_300_k_w_per_m_k": [0.329, 0.296, 0.321], "by_temperature_w_per_m_k": {"100 K": 0.24, "150 K": 0.279, "200 K": 0.298, "250 K": 0.309, "300 K": 0.315, "400 K": 0.322, "500 K": 0.326, "600 K": 0.328}}, "run_times": ["r²SCAN+rVV10 relaxation, perturbation theory and Allen–Feldman sums in our DFT code (100 atoms): 443 s on 16 vCPUs (AMD EPYC)."]}